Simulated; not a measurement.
{"title": "The binding of Co–O pairs in Al", "host": {"structure": "face-centred cubic", "space_group": "Fm-3m (225)", "sites_in_the_supercell": 108, "its_shortest_side_Å": 12.0}, "method": "Plane-wave PAW DFT in VASP 6.6.1, at 0 K and with no zero-point energy, in one periodic supercell of the ideal crystal. The learned potential PET-MAD proposed starts, and r²SCAN relaxed them. PBEsol and RPBE are single points on those structures, scaled to each one's own volume, and might themselves prefer others. r²SCAN is corrected to a denser k-mesh, on which the other two ran self-consistently. All three share r²SCAN's correction for elastic images. Relaxations were at a fixed lattice, at 420 eV on a 2×2×2 shifted mesh. The pairs' began shaken, and any symmetry that they nearly ended with was then made exact. The guests' values are from final single points at 500 eV, on a 4×4×4 shifted mesh in r²SCAN, with Gaussian smearing of 0.2 eV extrapolated to none. The denser mesh is 6×6×6 shifted, with r²SCAN's density held, so VASP warns of its stress and forces, which aren't used. For the binding at 2.10 Å, the pair and its lone guests were relaxed further, on forces corrected to those final settings, wherever that lowered them. The lone guests are shown after that, and the other pairs' values count from them as they were before it. The potential relaxed 35 placings of the pair, and r²SCAN 3 of those: the nearest few, and the potential's lowest. So a lower form, or a bound one further apart, can have been missed. Sites are compared without the correction for images, with a replaced atom going to the bulk. Alone, Co was relaxed with spin. No lone moment over 0.15 μB lasted, so the pairs were first relaxed without spin, and their final points started with moments of one sign. A run with spin began with a few cycles of PBEsol+U, which aren't meant to converge, so that its moments started full. No value has a U.", "definitions": "A binding energy is the total energy of the two lone guests' cells, less that of the pair's cell and the perfect one, so it's positive where they attract. It's corrected for each cell's elastic energy with its periodic images, by point dipoles in an anisotropic continuum, from r²SCAN's stresses and stiffness in all three methods. Each guest is on the site that r²SCAN found lowest for it alone, of those listed as tried, and may shift in a pair. Only the lowest place of each sort is given, and another, such as a second kind of void, can lie within 0.03 eV. The host lacks only the atoms that the guests replace. No further vacancy, antisite or third guest takes part, and nothing precipitates, though any of those may lie far lower. Spins are collinear, with no spin–orbit coupling. A relaxation volume is that by which the free crystal would swell, and a moment is that in the atom's own sphere. A guest's neighbours are the host's atoms up to 0.35 Å beyond its nearest. A lone guest's offset of under 0.1 Å from its site may only be left from a shaken start.", "lab_check": "Pairs of a substitutional and an interstitial guest missed our mark against measurements. For O with Ti, V and Ta in Nb, r²SCAN binds too weakly by 0.19, 0.14 and 0.24 eV (27, 25 and 80%), so its mean error is 37% of their mean binding, where the mark was 30%. The signs and the order are right. Those measurements (Lauf and Altstetter, Acta Metall. 27, 1979) rest on a model of trapping in alloys of a few per cent. No other host, and no interstitial but O, was checked.", "known_errors": "The cell's size is probably the largest error. Going from 108 to 256 atoms moved r²SCAN's binding energy of the closest pair by 0.004 eV (2%) for Al–Al in Cu and 0.005 (10%) for Cu–Cu in Al, but by 0.08 (48%) for Ti–O in Al, whose greatest fell by 0.06 (60%). So one of under about 0.1 eV may be the cell's, even where the methods agree. Relaxing at the coarser settings can leave 0.02 eV, which is 20% of a weak binding of 0.1 eV. In five cases, denser meshes moved r²SCAN's by up to 0.024 eV (at most 14% of a case's largest), and the other two methods', with the shared correction, by up to 0.04 (at most 42%). In two, a higher cutoff with harder datasets moved them by up to 0.008 eV (5%). Those tests moved a lone guest's relaxation volume by up to 1.3 Å³ (20%). A harder search with the same potential, from another seed, found no lower pair in 6 of 6 cases. All these tests were in Al or Cu, but for one of the self-consistent mesh in Mo. Halving the smearing moves a binding energy by 0.005 eV on average (5% of a weak one), and by up to 0.025. No second code has repeated these values.", "host's_volume_per_atom_Å³": {"r²SCAN": 15.85, "PBEsol": 16.19, "RPBE": 16.76}, "lone_guests_in_r²SCAN": {"Co": {"site": "in place of Al", "neighbours_Å": "12 Al at 2.72", "off_its_site_Å": 0.0, "Bader_charge": -1.28, "moment_μB": 0.09, "relaxation_volume_Å³": -12.0, "principal_elastic_dipoles_eV": [-6.9, -6.9, -6.9]}, "O": {"site": "between the sites", "other_sites_tried_eV_above_it": {"off-centre in a vacancy of Al": 0.64}, "neighbours_Å": "4 Al at 1.86", "Bader_charge": -1.86, "relaxation_volume_Å³": 8.7, "principal_elastic_dipoles_eV": [5.0, 5.0, 5.0]}}, "pairs": [{"distance_Å": 2.1, "binding_energy_eV": {"r²SCAN": -0.332, "PBEsol": -0.385, "RPBE": -0.376}, "of_which_the_corrections_eV": {"for_images": -0.024, "r²SCAN's_to_the_densest_mesh": 0.118}, "r²SCAN": {"shared_neighbours": 0, "change_in_relaxation_volume_Å³": 3.4, "host's_largest_move_Å": 0.1, "Co": {"neighbours_Å": "3 Al at 2.49, 6 Al at 2.77", "off_its_site_Å": 0.37, "Bader_charge": -1.55, "moment_μB": 1.01}, "O": {"neighbours_Å": "3 Al at 1.82", "Bader_charge": -1.73, "moment_μB": 0.01}}}, {"distance_Å": 3.37, "binding_energy_eV": {"r²SCAN": 0.037, "PBEsol": 0.027, "RPBE": 0.01}, "of_which_the_corrections_eV": {"for_images": -0.024, "r²SCAN's_to_the_densest_mesh": 0.059}, "r²SCAN": {"shared_neighbours": 2, "host's_largest_move_Å": 0.18, "Co": {"neighbours_Å": "3 Al at 2.71, 4 Al at 2.72, 4 Al at 2.76, 1 Al at 2.77", "off_its_site_Å": 0.04, "Bader_charge": -1.29, "moment_μB": 0.04}, "O": {"neighbours_Å": "1 Al at 1.86, 3 Al at 1.87", "Bader_charge": -1.86, "moment_μB": 0.0}}}, {"distance_Å": 4.41, "binding_energy_eV": {"r²SCAN": 0.011, "PBEsol": 0.011, "RPBE": -0.002}, "of_which_the_corrections_eV": {"for_images": -0.024, "r²SCAN's_to_the_densest_mesh": 0.071}, "r²SCAN": {"shared_neighbours": 1, "host's_largest_move_Å": 0.2, "Co": {"neighbours_Å": "1 Al at 2.67, 2 Al at 2.68, 1 Al at 2.70, 2 Al at 2.72, 2 Al at 2.74, 2 Al at 2.76, 2 Al at 2.81", "off_its_site_Å": 0.09, "Bader_charge": -1.27, "moment_μB": 0.1}, "O": {"neighbours_Å": "3 Al at 1.87, 1 Al at 1.89", "Bader_charge": -1.85, "moment_μB": 0.0}}}], "greatest_binding_energy_of_these_eV": {"r²SCAN": 0.037, "PBEsol": 0.027, "RPBE": 0.01}, "the_methods'_agreement": {"the_closest_form": "repels in r²SCAN, PBEsol and RPBE", "each_method's_lowest_form": "attracts in r²SCAN and PBEsol; is within 0.02 eV of no binding in RPBE", "methods_that_prefer_another_form_than_r²SCAN's_by_over_0.02_eV": "none"}, "pairing_constant": {"about": "The number of pairs over the product of the lone guests' numbers, all three counted per host atom, in a dilute solution at equilibrium. It's summed over the listed forms that bind, each by its number of orientations, and has no vibrational or magnetic entropy, so it's good only to an order of magnitude at best. It's less sure where a lone guest rattles on its site, as F does in Cu, whose 24 orientations could as well count as one. The guests may not move fast enough to reach it.", "log10_at_100_°C": {"r²SCAN": 1.7, "PBEsol": 1.7, "RPBE": 1.2}, "log10_at_400_°C": {"r²SCAN": 1.6, "PBEsol": 1.5, "RPBE": 1.2}}, "atoms_near_r²SCAN's_lowest_pair_Å": "Co 0.00 0.00 0.00; O 1.02 1.02 -3.04; Al 2.10 2.10 -4.11; Al 1.99 -0.04 -1.85; Al -0.04 1.99 -1.85; Al -0.06 -0.06 -4.11; Al -1.91 -1.91 -0.02; Al -1.92 0.01 1.91; Al 0.01 -1.92 1.91; Al 1.94 0.01 1.90; Al 0.01 1.94 1.90; Al -1.96 1.94 0.00; Al 1.94 -1.96 0.00; Al -1.95 0.01 -1.96; Al 0.01 -1.95 -1.96; Al 1.96 1.96 0.01; Al -1.99 1.99 -4.00; Al 0.02 4.02 -4.01; Al 4.02 0.02 -4.01; Al 1.99 -1.99 -4.00; Al 2.00 4.01 -2.02; Al 4.01 2.00 -2.02; Al 2.01 0.02 -6.04; Al 0.02 2.01 -6.04", "doubts": ["Some of these results are doubtful; see the notes after them."], "notes_on_the_results": {"doubts": ["A guest has a large moment in the pair at 2.10 Å, but not alone. If a lower lone state with a moment was missed, these binding energies are too high.", "At 3.37 and 4.41 Å, the correction to the densest mesh is over half the size of r²SCAN's binding energy, and a denser one could change it again. The methods share that mesh, so their agreement doesn't test it."]}, "run_times": ["a reference's energy against its size, by r²SCAN in VASP (1 atoms): 53 s on 32 vCPUs (AMD EPYC).", "a reference's energy against its size, by PBEsol in VASP (1 atoms): 31 s on 32 vCPUs (AMD EPYC).", "a reference's energy against its size, by RPBE in VASP (1 atoms): 35 s on 32 vCPUs (AMD EPYC).", "a relaxation by r²SCAN at the quick settings, in VASP, 13 runs (108 to 109 atoms): 159 to 2,057 s each on 32 vCPUs (AMD EPYC, Intel Xeon).", "the strained host, for its stiffness, by r²SCAN in VASP, 6 runs (1 atoms): 191 to 357 s each on 32 vCPUs (AMD EPYC).", "tests of the perfect cell for a distortion and a moment, by r²SCAN in VASP (108 atoms): 1,274 s on 32 vCPUs (AMD EPYC).", "a single point by r²SCAN at the final settings, and on a denser mesh with its density held, in VASP, 10 runs (108 to 109 atoms): 702 to 20,825 s each on 32 vCPUs (AMD EPYC, Intel Xeon).", "a search with the learned potential PET-MAD, 6 runs: 48 to 227 s each on 8 vCPUs (AMD EPYC, Intel Xeon).", "a single point by PBEsol at the final settings, in VASP, 8 runs (108 to 109 atoms): 220 to 11,529 s each on 32 vCPUs (AMD EPYC, Intel Xeon).", "a single point by RPBE at the final settings, in VASP, 8 runs (108 to 109 atoms): 363 to 12,003 s each on 32 vCPUs (AMD EPYC, Intel Xeon)."]}